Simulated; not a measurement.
{"material": "LaAl₀.₅Sc₀.₅O₃/Ba₀.₅Pb₀.₅GeO₃ on Ba₀.₅Pb₀.₅GeO₃(001)", "family": "junctions of perovskite oxides", "design": {"substrate": "Ba0.5Pb0.5GeO3", "face": "001", "first": "LaAl0.5Sc0.5O3", "second": "Ba0.5Pb0.5GeO3"}, "method": "PAW at 520 eV. Each layer is relaxed in r²SCAN as a strained bulk crystal. Its band edges are those of a dielectric-dependent hybrid, which is PBE0 with its share of exact exchange set once to the inverse of the layer's electronic permittivity in r²SCAN. r²SCAN adds the shifts from a finer k-mesh and from spin–orbit coupling. The potentials at the atoms of an r²SCAN superlattice line up the two layers, whose middles are held while the interfaces relax, and the barriers are the mean of its two interfaces'.", "check_against_measurements": {"summary": "The barrier for holes was compared with five measured junctions (Schafranek et al., 2011; Treske et al., 2015; Baniecki et al., 2017; Kim et al., 2019; Hoffmann et al., 2026), which are too few for a verdict. Two of the five are photoemission values that their authors think 0.3 and 0.4 eV too small, and two more junctions were left out since laboratories disagree. Its mean error was 0.58 eV in a value, more than the measured values' mean size of 0.34 eV, and 0.43 eV in a change between two junctions, which beats predicting no change (0.73 eV) only through one of the five. Two barriers calculated as 1.1 eV were measured as 0.16 and 0.30 eV, and one calculated as −0.54 eV as 0.15 eV. HSE06, which hadn't been chosen beforehand, did better on the same five, with 0.37 eV in a value and 0.16 eV in a change. The barrier for electrons did worse than predicting no change, with a mean error of 1.2 eV on six junctions, whose values were derived from valence offsets and gaps, or from tunnelling fits that their authors call underestimates (Kim et al., 2017 and 2019; Cho et al., 2021). Alloys and the gaps are unchecked.", "properties": {"barrier for holes": {"bar": "missed, with too few cases, an error in a change of 0.43 eV, against a bar of 0.35 and 0.73 for predicting no change, and an error in a value of 0.58 eV, against a bar of 0.17", "least_change_taken_as_resolved": "0.75 eV"}}, "failed": {"barrier for electrons": "an error in a change of 0.83 eV, against a bar of 0.13 and 0.27 for predicting no change"}}, "no_result": "A layer has next to no gap in r²SCAN, so it has no permittivity to set the hybrid by.", "run_times": ["r²SCAN relaxation of a strained layer in the DFT code, 2 runs (20 atoms): 80 to 93 s each on 16 vCPUs (Intel Xeon).", "r²SCAN bands and permittivity of a strained layer in the DFT code (20 atoms): 63 s on 16 vCPUs (AMD EPYC).", "r²SCAN relaxation of a strained layer in the DFT code, 2 runs (20 atoms): 50 to 56 s each on 16 vCPUs (AMD EPYC).", "r²SCAN bands and permittivity of a strained layer in the DFT code, with no result: 12 s on 16 vCPUs (AMD EPYC).", "r²SCAN relaxation of the superlattice (120 atoms): 190 s on 16 vCPUs (AMD EPYC)."]}